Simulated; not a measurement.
{"formula": "FeCo3", "space_group": "P2_1/m", "property": "Bader charges", "method": {"name": "r²SCAN, with Bader's analysis of the density", "program": "our DFT code", "known_error": "In our tests on over 100 crystals, our DFT code's and VASP's mean charges of an element differed by 0.01 e in the median, and by about 0.3 e at most, in perchlorates, where our DFT code's match a calculation with all the electrons."}, "notes": ["A Bader charge is not an oxidation state: in a salt it's usually smaller, and in an alloy it also counts how the atoms share the space.", "Our own script averages the atoms' charges, and gives any maximum of the density on a bond between two like atoms of a non-metal or metalloid to those atoms.", "Electrons between the atoms, as in an electride, count as an atom's unless the density has a maximum there.", "The remaining notes are on the crystal's structure and ground state.", "r²SCAN puts the magnetic metals Cr, Fe and Co too low in energy beside many of their compounds, so one that has been made can seem unstable, most of all where that element is among its competing phases.", "r²SCAN can give a metal moments that are too large, or that the real one lacks, and can choose the wrong order."], "values": {"mean_charges_e": {"Fe": 0.2, "Co": -0.07}, "mean_basin_volumes_Å3": {"Fe": 10.9, "Co": 11.3}}, "structure": {"cell": {"a": 4.673, "b": 3.982, "c": 4.884, "beta": 100.17}, "sites": [["Fe", "2e", 0.1295, 0.25, 0.4352], ["Co", "2e", 0.1264, 0.25, 0.9371], ["Co", "2e", 0.6243, 0.25, 0.6888], ["Co", "2e", 0.6293, 0.25, 0.1847]], "relaxed_in": "r²SCAN", "starting_structure": "a calculated one from the Alexandria database"}, "ground_state": {"method": "r²SCAN", "program": "our DFT code", "energy_above_hull_meV_per_atom": 36, "magnetic_order": "ferromagnetic"}, "repeats": [{"of": "Bader's analysis", "report": ["The program critic2 divided VASP's r²SCAN density of our DFT code's structure among the atoms by Bader's method.", "Bader charges, in e, as each element's mean: Fe +0.20 and Co −0.07."]}], "run_times": {"this_property": ["Our DFT code, r²SCAN single point with Bader charges (8 atoms, 960 k-points, spin-polarised): 65 s on 16 vCPUs (AMD EPYC)."]}}